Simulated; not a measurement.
{"step": "CH3NC(CH3)NCH* → CH3NC(CH3)NC* + H*", "face": "Ni(111)", "about": "Part of a network of reactions for the thermal atomic layer deposition of Ni on itself. The slab was cut from the crystal at rev-vdW-DF2's lattice (a = 3.497 Å), and is 6.1 Å thick, with its lowest 50% of atoms held. It's a magnet in rev-vdW-DF2, with up to 0.7 μB on an atom, and the learned potentials that proposed its structures take no spin. In rev-vdW-DF2's tests of this slab with Cl, CO and an adatom, a finer k-mesh than the energies' moved an energy of adsorption by up to 0.01 eV (0.8%), a wider cell (where the site was the same) by 0.007 eV (0.4%), and more held layers by 0.01 eV (0.6%), where the percentages are of those energies' mean size. r²SCAN+rVV10 makes the clean slab a stronger magnet than rev-vdW-DF2 does (0.81 μB an atom against 0.65), and can stand apart on it: counted from CH₄ and H₂, it puts a C atom 0.48 eV higher, against at most 0.13 on the pure metals without spin.", "method": "Plane-wave PAW DFT in our DFT code. rev-vdW-DF2 made the structures and vibrations, from starts that learned potentials proposed, and r²SCAN+rVV10, optB88-vdW and RPBE are single points on those structures. optB88-vdW is close kin to rev-vdW-DF2, so their agreement shows little, and RPBE has no dispersion, so it binds large fragments too weakly. A star marks what is adsorbed. Each fragment is alone in its cell on a clean face, where a film that grows is crowded and rough. Energies are electronic, with no zero-point energy unless they say so. The slab is Ni64, with its lowest 32 atoms held, in a cell of 0.85 nm² by 25 Å, with a dipole correction. Its k-mesh is 2×2 shifted for structures and 3×3 shifted for energies, which are extrapolated from a Gaussian smearing of 0.2 eV. Each energy had a search for lower electronic states. rev-vdW-DF2's also tested for a magnet, and the other methods have spin only where it found one. Wavenumbers are with the slab held still, so by the reduced mass the stretch of a bond to one of its atoms is too low, by up to about half where that atom is much the lighter. Reactants and products are each at their lowest found, and apart, from runs that aren't among those timed here. Atoms count as bonded within 1.22 times the sum of their covalent radii plus 0.1 Å, and hollows of different stacking aren't told apart.", "search": "The learned potential PET-MAD began 18 scans and 40 guesses with the bonds half made, and refined the lowest, which it also tried at 24 other places. Another learned potential climbed from 32 copies of the lowest tops. DFT tried 3 of the lowest paths, and a lower one may exist. Moves between sites and conformers are taken to be faster than the step. One calculator jumped between all these structures, which is the likely cause of any warning on its trajectory's energy.", "known_errors": ["Against 15 barriers of small molecules on Ru, Rh, Ir and NiAl, derived from measurements (three are those of functionals that match molecular beams, one of them RPBE), the mean absolute error was 0.41 eV (46% of the mean size) in rev-vdW-DF2, 0.50 (55%) in r²SCAN+rVV10, 0.35 (39%) in optB88-vdW and 0.16 (18%) in RPBE. On average rev-vdW-DF2 put the 7 from the gas 0.56 eV (77%) too low, the 5 splittings on the surface 0.29 eV (31%) too low and the 3 recombinations 0.28 eV (22%) too high. In rev-vdW-DF2, 29 differences between them of over 0.2 eV (0.87 on average) were 58% off, and 86% had the right sign. So rev-vdW-DF2 missed our pass mark (0.2 eV and 25%, with differences under 50% off and 85% right in sign). RPBE met it. Trends between faces are barely tested. No measured case had a halogen, a precursor or a large ligand, or was on Mo or a silicide.", "A random 162 steps were searched again on PET-MAD alone, about three times as hard and from another seed. In rev-vdW-DF2 its top was over 0.1 eV lower (about 14% of a typical barrier) in 24, and that much higher in 11. Only 10 of the lower ones were converged saddles that lead to the products, and those were at most 0.5 eV lower.", "As a test of the program alone, VASP made r²SCAN+rVV10 single points on the same structures for 1099 steps of smaller fragments without spin. Its barriers differed from our DFT code's by a mean 0.004 eV (0.6% of their mean size), and by at most 0.03."], "outcome": "The top is a saddle that was converged on DFT's forces, with a negative curvature along its mode. DFT relaxations from its two sides gave the structures before and after it. Those could stop at 0.05 eV/Å, so either may be a shelf and no true minimum.", "top_above_the_reactants_eV": {"rev-vdW-DF2": 0.49, "r²SCAN+rVV10": 0.64, "optB88-vdW": 0.5, "RPBE": 0.31, "range": "0.33 eV, 68% of their mean size (0.15 eV without RPBE)"}, "reaction_energy_eV": {"rev-vdW-DF2": -0.38, "r²SCAN+rVV10": -0.22, "optB88-vdW": -0.38, "RPBE": -0.53, "range": "0.31 eV, 82% of their mean size (0.16 eV without RPBE)", "signs": "agree"}, "rates": {"about": "By transition-state theory, at kT/h over the highest in free energy of the top and the two sides, with no tunnelling, diffusion or count of equivalent paths. Where two fragments meet, a constant is per site, and is to be multiplied by both coverages. The adsorbate's atoms vibrate harmonically on a rigid slab, with imaginary modes and those under 50 cm⁻¹ raised to that, which understates the entropy of what is loosely bound.", "°C": [200, 300, 400], "forward": {"rev-vdW-DF2_zero_point_change_to_the_top_eV": -0.15, "rev-vdW-DF2_prefactor_over_the_top_at_300_°C_per_s": "8.3e+12", "log10_rate_constant_per_s": {"rev-vdW-DF2": [9.2, 9.9, 10.4], "r²SCAN+rVV10": [7.6, 8.6, 9.3], "optB88-vdW": [9.0, 9.8, 10.3], "RPBE": [11.1, 11.5, 11.7], "range": [3.5, 2.9, 2.4], "range_without_RPBE": [1.6, 1.3, 1.1]}}, "backward": {"rev-vdW-DF2_zero_point_change_to_the_top_eV": -0.04, "rev-vdW-DF2_prefactor_over_the_top_at_300_°C_per_s": "1.3e+13", "log10_rate_constant_per_s": {"rev-vdW-DF2": [4.2, 5.8, 6.9], "r²SCAN+rVV10": [4.3, 5.9, 7.0], "optB88-vdW": [4.0, 5.7, 6.8], "RPBE": [4.4, 6.0, 7.1], "range": [0.4, 0.3, 0.3], "range_without_RPBE": [0.3, 0.2, 0.2]}}}, "in_rev-vdW-DF2": {"apart": {"CH3NC(CH3)NCH*": "C to 2 Ni; N to 2 Ni; N to 1 Ni", "CH3NC(CH3)NC*": "C to 3 Ni; N to 1 Ni", "H*": "H to 3 Ni"}, "along_the_path": {"before": {"eV_against_the_top_on_the_structures_mesh": -0.01, "parting_C1–H2_Å": 1.27, "bonded": "C to 3 Ni; H to 1 Ni; N to 1 Ni"}, "top": {"eV_against_the_top_on_the_structures_mesh": 0.0, "parting_C1–H2_Å": 1.45, "bonded": "C to 3 Ni; H to 1 Ni; N to 1 Ni"}, "after": {"eV_against_the_top_on_the_structures_mesh": -0.91, "parting_C1–H2_Å": 3.04, "bonded": "C to 3 Ni; H to 3 Ni; N to 1 Ni"}}, "at_the_top": {"bonds_to_the_slab_Å": {"C1–Ni(s)": [1.91, 1.93, 1.93], "H2–Ni(s)": [1.5], "N9–Ni(s)": [1.93]}, "own_bonds_Å": {"C1–N3": 1.3, "N3–C4": 1.35, "C4–C5": 1.51, "C4–N9": 1.33, "N9–C10": 1.47}, "bader_charge_e": -0.5, "bader_charges_e": {"C1": 0.25, "N3": -1.19, "C4": 1.04, "C5": 0.03, "N9": -1.06, "C10": 0.3}, "work_function_eV": {"clean": 5.33, "with_it": 4.23}, "d_band_centre_of_the_bonded_atoms_when_clean_eV": -1.46, "moment_of_the_cell_μB": {"clean": 41.45, "with_it": 39.93}, "largest_move_of_a_slab_atom_Å": 0.25, "wavenumbers_cm-1": "447i 54 63 96 146 154 219 225 272 303 305 376 380 482 556 597 615 822 983 1006 1050 1062 1099 1276 1342 1364 1402 1412 1415 1442 1447 1450 1949 2890 2948 2950 2975 2997 3071", "structure_Å": "C1 0.00 0.00 1.32; H2 0.01 -1.42 1.60; N3 -0.01 0.44 2.55; C4 -0.01 1.72 2.97; C5 -0.02 1.87 4.47; H6 0.89 2.38 4.83; H7 -0.88 2.47 4.81; H8 -0.07 0.88 4.93; N9 0.00 2.79 2.18; C10 0.01 4.09 2.86; H11 -0.91 4.25 3.44; H12 0.08 4.89 2.11; H13 0.88 4.18 3.54; Ni(s) 0.00 -1.46 0.10; Ni(s) -1.26 0.68 0.02; Ni(s) 1.26 0.68 0.03; Ni(s) 0.00 2.83 0.25"}}, "run_times": ["a search for a fragment's poses with the learned potential PET-MAD (77 atoms): 590 s on 16 vCPUs (AMD EPYC).", "a search for a step's saddles with the learned potential PET-MAD (77 atoms): 1,308 s on 16 vCPUs (AMD EPYC).", "rev-vdW-DF2 search for a saddle and its ends in our DFT code, with the learned potential PET-MAD choosing the steps, 2 runs (77 atoms): 636 to 1,748 s each on 16 vCPUs (AMD EPYC, Intel Xeon).", "rev-vdW-DF2 relaxation of a slab in our DFT code (64 atoms): 78 s on 16 vCPUs (AMD EPYC).", "rev-vdW-DF2 single point on a slab in our DFT code, with a search for lower electronic states, 3 runs (64 to 77 atoms): 123 to 237 s each on 16 vCPUs (AMD EPYC).", "r²SCAN+rVV10 single point on a slab in our DFT code, with a search for lower electronic states, 2 runs (64 to 77 atoms): 859 to 1,625 s each on 16 vCPUs (AMD EPYC, Intel Xeon).", "optB88-vdW single point on a slab in our DFT code, with a search for lower electronic states, 2 runs (64 to 77 atoms): 236 to 463 s each on 16 vCPUs (AMD EPYC, Intel Xeon).", "RPBE single point on a slab in our DFT code, with a search for lower electronic states, 2 runs (64 to 77 atoms): 187 to 433 s each on 16 vCPUs (Intel Xeon).", "searches for saddles and their ends with a learned potential, and not DFT (77 atoms): 18 s on one shared H100.", "rev-vdW-DF2 force constants of an adsorbate by finite differences in our DFT code, 3 runs (77 atoms): 531 to 790 s each on 16 vCPUs (AMD EPYC)."]}